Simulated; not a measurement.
{"formula": "ScTiCu4Al2", "space_group": "I4_1/amd", "property": "optical response and colour of a metal", "method": {"name": "r²SCAN", "program": "dft", "known_error": "In our tests on 21 metals, its reflectance near 633 nm missed the measured one by 4 percentage points in the median, but by 19 to 28 in copper, TiN and AuAl₂, and in an earlier test by 38 in VN."}, "notes": ["The spectrum is that of independent particles, without local fields or spin–orbit coupling. The free electrons' damping isn't calculated, but taken as 0.1 eV. The transitions between bands are smeared by 0.1 eV, and their lifetimes, which would smooth peaks and dips, are left out.", "A reflectance is a flat surface's at normal incidence, and the colour is that of its mirror reflection in daylight. They and ε are means over polarisations. The film is free-standing and has that mean ε, and the sunlight is AM1.5G. The sphere is far smaller than the wavelength, and a value for a range is a mean over photon energy. The dip is the lowest clear local minimum from 390 to 750 nm, and its place is only rough.", "r²SCAN puts the filled d bands of Cu too high, so any transitions from them begin too low, in a true metal by some tenths of an eV.", "The lowest plasmon is taken as the first energy at which ε₁ rises through zero with an ε₂ under 2, or under 5 if that zero is sharp. The strongest peak of energy loss can lie far higher. Over 8 eV ε₁ often grazes zero, so the plasmon can be many eV wide, and another zero could have counted. Its energy hasn't been tested against measurement."], "structure": {"origin_choice": 2, "cell": {"a": 6.059, "c": 12.165}, "sites": [["Sc", "4a", 0, 0.75, 0.125], ["Ti", "4b", 0, 0.25, 0.375], ["Cu", "16f", 0.2655, 0, 0], ["Al", "8e", 0, 0.25, 0.1217]], "relaxed_in": "r²SCAN", "starting_structure": "a calculated one from the Open Quantum Materials Database"}, "values": {"unscreened_plasma_energy_of_free_electrons_eV": 4.21, "least_unscreened_plasma_energy_over_polarisations_eV": 4.08, "polarisation_of_plasmon_and_onset": "none, as they are those of the mean ε", "lowest_plasmon_eV": 14.94, "interband_onset_eV": null, "reflectance_percent": {"450 nm": 39, "550 nm": 42, "633 nm": 48, "650 nm": 50}, "permittivity_at_633_nm": {"ε1": -0.6, "ε2": 14}, "dip_in_reflectance": {"wavelength_nm": 420, "reflectance_percent": 36}, "interband_ε2": {"0.5 eV": 31, "0.75 eV": 26, "1 eV": 21, "1.25 eV": 26, "1.5 eV": 23, "2 eV": 13, "3 eV": 9.7, "5 eV": 13}, "plasmonic_quality_−ε1/ε2_at_633_nm": 0.04, "colour_CIELAB": {"L*": 71, "a*": 3, "b*": 5, "C*": 6}, "sunlight_absorbed_by_an_opaque_piece_percent": 48, "daylight_through_a_10_nm_film_percent": 35, "width_of_hyperbolic_range_eV": 0.0, "absorption_of_a_small_sphere_in_water_um2_per_um3": {"400 to 700 nm": 17, "700 to 1350 nm": 6.2}, "mean_interband_ε2_from_800_to_2500_nm": 25}, "ground_state": {"method": "r²SCAN", "program": "dft", "energy_above_hull_meV_per_atom": 0, "magnetic_order": "none"}, "notes_on_the_results": {"notes": ["The free electrons' plasma energy is 4.21 eV (4.3 across c and 4.1 along c). The mean ε₁ first rises through zero at 1.00 eV, but with an ε₂ of 22 that is too damped to count as a plasmon. The lowest zero that is sharp, or has little loss, is the plasmon at 14.94 eV.", "Up to 8 eV, the mean ε₂ of the transitions between bands has local peaks of 27 at 1.3 eV and 16 at 3.8 eV. It is already over 1 at 0.3 eV, the lowest energy that is looked at, so no onset is given. A clear window, in which it stays under 1 just above the plasmon, is looked for only where the plasmon lies under 5 eV.", "Between 0.5 and 5 eV, a small sphere of it in water absorbs with its most prominent peak at 2.84 eV, where its cross-section for each volume is 20 μm² per μm³ and ε is 2.9 + 9.7i for the polarisation that absorbs most. By 5 eV that cross-section has risen further, to 41. The sphere's plasmon needs ε₁ near −3.5 and a small ε₂.", "From 4.36 eV to 4.63 eV, ε₁ is negative for one polarisation and positive for another, and that is the widest of several such stretches. But to count as hyperbolic it has to be larger in size than ε₂ in both, and no such range is 0.05 eV wide. Within that stretch it comes nearest at 4.47 eV, where ε is 0.69 + 13i across c and −0.67 + 12i along c."]}, "run_times": {"this_property": ["r²SCAN single point with independent-particle optics (16 atoms, 245 k-points, 198 bands, k·p interpolation between the k-points): 1.9 min on 4 vCPUs (AMD EPYC)."]}}